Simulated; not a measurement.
{"formula": "VOF3", "space_group": "Cm", "property": "relaxed structure and formation energy", "method": {"name": "r²SCAN+rVV10", "program": "dft", "known_error": "On layered crystals in our tests, it missed measured formation enthalpies by 0.08 eV per atom and volumes by 1.9% on average; but in 131 F-rich crystals, r²SCAN+rVV10, mostly without a U, made every volume smaller than the measured one, by 6% on average. Its competing phases and elements may have used any of our builds. Put on one zero, their energies agreed within 0.13 meV per atom in nine of ten, but about one magnetic run in fifty ended in another state."}, "notes": ["The hull is built from a list of measured and predicted phases of these elements, in the same method. Most of those were relaxed by a learned potential and then loosely by DFT, which in a few left the potential's cell as it was.", "In our tests the cohesive energies of 22 transition metals missed by 0.4 eV per atom on average, and a compound carries its elements' errors in proportion.", "A label such as V1 counts that element's sites, in the structure's order.", "The formation energy is relative to bcc V, O₂ molecules and F₂ molecules.", "In our tests on thirteen oxides of pentavalent V, the gap in r²SCAN was from 13% narrower than the measured one to 30% wider, and more often wider."], "structure": {"cell": {"a": 5.573, "b": 7.812, "c": 11.139, "beta": 92.6}, "sites": [["V", "2a", 0, 0, 0], ["V", "2a", 0.0258, 0, 0.4954], ["V", "2a", 0.4433, 0, 0.2475], ["V", "2a", 0.5246, 0, 0.7476], ["O", "2a", 0.2007, 0, 0.9066], ["O", "2a", 0.2241, 0, 0.149], ["O", "2a", 0.2244, 0, 0.3962], ["O", "2a", 0.7372, 0, 0.6603], ["F", "2a", 0.2615, 0, 0.6424], ["F", "2a", 0.6948, 0, 0.1599], ["F", "2a", 0.7225, 0, 0.9015], ["F", "2a", 0.7558, 0, 0.4082], ["F", "4b", 0.0048, 0.2129, 0.5382], ["F", "4b", 0.4555, 0.2864, 0.0379], ["F", "4b", 0.4736, 0.2126, 0.2907], ["F", "4b", 0.4784, 0.2131, 0.7853]], "relaxed_in": "r²SCAN+rVV10", "before_relaxation": {"source": "a calculated one from the Materials Project", "space_group": "P1", "cell": {"a": 5.463, "b": 5.528, "c": 10.893, "alpha": 91.76, "beta": 91.68, "gamma": 118.34}, "sites": [["V", "1a", 0, 0, 0], ["V", "1a", 0.0191, 0.0163, 0.4948], ["V", "1a", 0.5031, 0.5348, 0.7516], ["V", "1a", 0.5665, 0.603, 0.2463], ["O", "1a", 0.3022, 0.3909, 0.8615], ["O", "1a", 0.7904, 0.8769, 0.3326], ["O", "1a", 0.7942, 0.7429, 0.0826], ["O", "1a", 0.8169, 0.7548, 0.569], ["F", "1a", 0.2145, 0.8895, 0.9241], ["F", "1a", 0.261, 0.9313, 0.4259], ["F", "1a", 0.2705, 0.2093, 0.1143], ["F", "1a", 0.2972, 0.2347, 0.6218], ["F", "1a", 0.3193, 0.4186, 0.357], ["F", "1a", 0.3476, 0.709, 0.1683], ["F", "1a", 0.3665, 0.7275, 0.6757], ["F", "1a", 0.7237, 0.3885, 0.2476], ["F", "1a", 0.7508, 0.4137, 0.7563], ["F", "1a", 0.7725, 0.8676, 0.8365], ["F", "1a", 0.8538, 0.2244, 0.0035], ["F", "1a", 0.8848, 0.2508, 0.5061]]}}, "values": {"formation_energy_eV_per_atom": -2.876, "energy_above_hull_meV_per_atom": 15, "cohesive_energy_eV_per_atom": 4.96, "band_gap_eV": 3.45, "gap_is_direct": true, "least_direct_gap_eV": 3.45, "density_g_per_cm3": 3.4, "volume_Å3_per_atom": 12.11, "magnetic_order": "none", "dimensions_of_bonding": 2, "is_polar": true, "nearest_neighbours_Å": {"V–O": 1.56, "V–F": 1.74}, "neighbours": {"V1 and V3": "2 O (1 at 1.56 to 1.60 and 1 at 2.03 to 2.10 Å) and 4 F (3 at 1.74 to 1.85 and 1 at 2.44 to 2.52 Å)", "V2": "1 O at 1.60 Å and 4 F (2 at 1.74, 1 at 1.75 and 1 at 2.05 Å) [VOF₄ square pyramid]", "V4": "1 O at 1.57 Å and 4 F (2 at 1.74, 1 at 1.84 and 1 at 2.00 Å) [VOF₄ square pyramid]", "O1 and O4": "1 V at 1.56 to 1.57 Å", "O2 and O3": "2 V (1 at 1.60 and 1 at 2.03 to 2.10 Å) (168 to 172° apart)", "F1 and F3": "2 V at 1.84 to 2.05 Å (157 to 167° apart)", "F2 and F4": "2 V (1 at 1.74 to 1.75 and 1 at 2.44 to 2.52 Å) (166 to 169° apart)", "F5, F6, F7 and F8": "1 V at 1.74 Å"}, "shortest_distances_of_other_pairs_Å": {"V–V": 3.62}, "lowest_mixture_of_other_formulas": [{"formula": "V6O5F19", "space_group": "P1", "share_of_atoms": 0.857, "formation_energy_eV_per_atom": -2.917, "structure_is_from": "the Materials Project"}, {"formula": "V2O3F4", "space_group": "C2/c", "share_of_atoms": 0.129, "formation_energy_eV_per_atom": -2.801, "structure_is_from": "our own calculations"}, {"formula": "O2", "space_group": "C2/m", "share_of_atoms": 0.014, "formation_energy_eV_per_atom": -0.068, "structure_is_from": "the Materials Project"}], "energy_above_that_mixture_meV_per_atom": -14}, "measured": ["Measured on VOF3 (phase not stated): density 2.459 g/cm³ (293 K, pycnometry).", "Measured on VOF3 (P21/c): volume 13.02 Å³/atom (183 K, diffraction)."], "notes_on_the_results": {"notes": ["DFT reaches this structure both by itself and after a learned potential has taken the relaxation's first steps. No distortion of lower symmetry was looked for, except any that an order of spins or orbitals brings, so the crystal may be unstable against one.", "The crystal's relaxation began in space group P1 with 20 atoms in the primitive cell, and ended within 0.03 Å of the higher symmetry of space group Cm.", "Through its 1 to 2 O and 4 F, each V shares corners with 2 to 4 V (V–O/F–V 157 to 172°).", "The strongest bonds, judged by their lengths, form layers, and the shortest contact between those is F–F at 2.82 Å.", "The crystal lies 15 meV per atom above another structure of this formula, one from our own calculations in space group P2_1/c. That structure has a formation energy of −2.891 eV per atom and 12.7 Å³ per atom, and is listed with 20 atoms in its primitive cell. On its own mesh of k-points, that structure's gap is 3.8 eV in r²SCAN+rVV10.", "Another structure of this formula, one from the Materials Project in space group P2_1/c, lies 2 meV per atom above the crystal, which counts as a tie, and its volume is about 6% larger.", "No moments survive from a start with parallel spins.", "The band gap is direct, at a point near k = (0.73, 0, 0.21). The conduction bands are as low at the zone-boundary point k = (0, 1, 0), to within 0.01 eV. Here k is in the reciprocal axes of the conventional cell."]}, "run_times": {"relaxation_and_ground_state": ["The learned potential PET-OMat, first guess at the structure, which DFT may not use (20 atoms): 22 s on 4 vCPUs (AMD EPYC).", "r²SCAN+rVV10 single point, 2 runs (20 atoms, 32 k-points, spin-polarised): 10 to 14 s each on 16 vCPUs (AMD EPYC).", "r²SCAN+rVV10 relaxation, 5 runs (20 atoms): from 7 s (24 k-points, 3 steps) to 22 s (192 k-points, 2 steps) on 16 vCPUs (AMD EPYC), summing to 75 s.", "r²SCAN+rVV10 single point with band energies, 3 runs (20 atoms, 40 k-points): from 5 s (bands at 15 k-points) to 22 s (bands at 155 k-points) on 16 vCPUs (AMD EPYC), summing to 34 s.", "Together these used 37 vCPU-minutes."]}}